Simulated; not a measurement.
{"formula": "FeRhIr3B3", "space_group": "Pmmm", "property": "altermagnetism and spin splitting", "method": {"name": "r²SCAN", "program": "dft", "known_error": "Its classing of a given order agreed with a second analysis for all 137 antiferromagnets in our tests, so it is as sure as the calculated order and structure."}, "notes": ["These values belong to the calculated collinear order, which may well not be the real one, and another order would have others.", "The values leave out spin–orbit coupling.", "The remaining notes are on the crystal's structure and ground state.", "r²SCAN puts the magnetic metals Cr, Fe and Co too low in energy beside many of their compounds, so one that has been made can seem unstable, most of all where that element is among its competing phases.", "r²SCAN can give a metal moments that are too large, or that the real one lacks, and can choose the wrong order."], "caution": "The crystal's structure or ground state is in some doubt; see the notes after the results.", "values": {"is_altermagnet": false, "largest_spin_moment_within_a_sphere_μB": 3.36}, "structure": {"cell": {"a": 2.781, "b": 2.823, "c": 23.086}, "sites": [["Fe", "1a", 0, 0, 0], ["Fe", "1d", 0.5, 0, 0.5], ["Rh", "2r", 0, 0.5, 0.4199], ["Ir", "2q", 0, 0, 0.3102], ["Ir", "2s", 0.5, 0, 0.1981], ["Ir", "2t", 0.5, 0.5, 0.0841], ["B", "2q", 0, 0, 0.1227], ["B", "2r", 0, 0.5, 0.242], ["B", "2s", 0.5, 0, 0.3792]], "relaxed_in": "r²SCAN", "starting_structure": "a calculated one, made by putting other elements into a structure from the Materials Project or the Crystallography Open Database and relaxing it with the learned potential PET-OMat"}, "ground_state": {"method": "r²SCAN", "program": "dft", "energy_above_hull_meV_per_atom": 20, "magnetic_order": "antiferromagnetic", "kind_of_order_is_decided_in_this_method": false}, "notes_on_the_results": {"notes": ["In the calculated order, spins are parallel out to 11.48 Å, and opposed in half of the Fe1–Fe2 pairs at 11.63 Å and in none of the Fe1–Fe1 pairs at 11.63 Å. An element's sites are numbered as they come in the structure. The real crystal's pattern can be another.", "It isn't an altermagnet, since a translation takes one spin's atoms to the other's, which makes the two spins' bands the same at every k-point. None of the orders that were searched is one.", "The remaining notes are on the crystal's structure and ground state.", "The magnetic order is undecided, since the lowest states are too close to rank with confidence."]}}